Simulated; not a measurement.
{"fragment": "Zn(C2H5)2", "formula": "ZnC4H10", "face": "Pt(111)", "about": "Part of a network of reactions for the thermal atomic layer deposition of Pt on itself. The slab was cut from the crystal at rev-vdW-DF2's lattice (a = 3.954 Å), and is 6.8 Å thick, with its lowest 50% of atoms held. In rev-vdW-DF2's tests of this slab with Cl, CO and an adatom, a finer k-mesh than the energies' moved an energy of adsorption by up to 0.02 eV (1.5%), a wider cell (where the site was the same) by 0.03 eV (1.7%), and more held layers by 0.04 eV (2.7%), where the percentages are of those energies' mean size.", "method": "Plane-wave PAW DFT. rev-vdW-DF2 made the structures and vibrations, from starts that learned potentials proposed, and r²SCAN+rVV10, optB88-vdW and RPBE are single points on those structures. optB88-vdW is close kin to rev-vdW-DF2, so their agreement shows little, and RPBE has no dispersion, so it binds large fragments too weakly. A star marks what is adsorbed. Each fragment is alone in its cell on a clean face, where a film that grows is crowded and rough. Energies are electronic, with no zero-point energy unless they say so. The slab is Pt76, with its lowest 38 atoms held, in a cell of 1.29 nm² by 27.5 Å, with a dipole correction. Its k-mesh is 2×2 shifted for structures and 3×3 shifted for energies, which are extrapolated from a Gaussian smearing of 0.2 eV. Each energy had a search for lower electronic states. rev-vdW-DF2's also tested for a magnet, and the other methods have spin only where it found one. Free molecules and solids were relaxed in rev-vdW-DF2 too, in cells and meshes of their own, and each method has one cutoff for them and the slab. Atoms count as bonded within 1.22 times the sum of their covalent radii plus 0.1 Å, and hollows of different stacking aren't told apart. Wavenumbers are with the slab held still, so by the reduced mass the stretch of a bond to one of its atoms is too low, by up to about half where that atom is much the lighter.", "search": "The learned potential PET-MAD relaxed 112 starts, which were made by bringing the free molecule down onto the face, so a form that lies behind a barrier isn't among them. It then tried 96 changes to the lowest. Another learned potential relaxed 144 more starts. DFT relaxed 5 of the proposed structures. Its state came from none of those searches' starts, but from a second search or a saddle's descent.", "known_errors": ["Against 9 binding energies of H, O and small molecules on Ru, Rh and Ir, derived from measurements, the mean absolute error was 0.33 eV (29% of the mean size) in rev-vdW-DF2, 0.49 (43%) in r²SCAN+rVV10, 0.33 (29%) in optB88-vdW and 0.29 (25%) in RPBE. In rev-vdW-DF2, all of them were too strong. RPBE's error is mostly that of NH₃ and two alkanes, which it binds too weakly or not at all. In rev-vdW-DF2, 7 differences between them of over 0.2 eV (0.61 on average) were 25% off, and 100% had the right sign. So rev-vdW-DF2 missed our pass mark (0.2 eV and 25%, with differences under 50% off and 85% right in sign). Trends between faces are barely tested. No measured case had a halogen, a precursor or a large ligand, or was on Mo or a compound.", "In all 26 whole reactions that were checked against tabulated enthalpies (of metal halides, carbonyls and RuO₄), all four methods put the way from the gaseous precursor to the film too far uphill, by a mean 1.6 to 1.9 eV a molecule (47% to 57% of the mean size). Their spread doesn't show this error, and how it's shared among the steps is unknown.", "A random 75 early fragments were searched again, about three times as hard and from another seed. In rev-vdW-DF2 that found a state over 0.1 eV lower (3% of a mean formation energy) in 6 of them, by at most 0.8 eV. The larger ones among them had had about 50 to 65 starts on PET-MAD, where later ones have 112."], "first_starts_that_became_something_else_on_PET-MAD": {"Zn(C2H5)* + C2H5*": 111}, "adsorption_energy_eV": {"reaction": "Zn(C2H5)2(g) → Zn(C2H5)2*", "rev-vdW-DF2": -1.57, "r²SCAN+rVV10": -1.93, "optB88-vdW": -1.65, "RPBE": -0.33, "range": "1.60 eV, 117% of their mean size (0.36 eV without RPBE)", "signs": "agree"}, "formation_energy_eV": {"reaction": "Zn(solid) + 4 CH4(g) → Zn(C2H5)2* + 3 H2(g)", "rev-vdW-DF2": 2.17, "r²SCAN+rVV10": 2.29, "optB88-vdW": 2.06, "RPBE": 3.44, "range": "1.38 eV, 55% of their mean size (0.23 eV without RPBE)", "signs": "agree"}, "desorption": {"about": "Whole, by detailed balance with an ideal gas, assuming that every collision sticks with no barrier, on 15 sites a nm². It may react sooner. The adsorbate's atoms vibrate harmonically on a rigid slab, with imaginary modes and those under 50 cm⁻¹ raised to that, which understates the entropy of what is loosely bound.", "°C": [200, 300, 400], "rev-vdW-DF2_zero_point_change_on_adsorbing_eV": -0.02, "free_energy_of_adsorption_at_10_Pa_eV": {"rev-vdW-DF2": [-0.35, -0.1, 0.14], "r²SCAN+rVV10": [-0.71, -0.47, -0.22], "optB88-vdW": [-0.43, -0.18, 0.06]}, "log10_rate_constant_per_s": {"rev-vdW-DF2": [0.2, 2.9, 4.8], "r²SCAN+rVV10": [-3.7, -0.3, 2.1], "optB88-vdW": [-0.7, 2.2, 4.2], "range": [3.9, 3.2, 2.7]}, "unbound_at_this_structure_or_too_weakly_bound_for_a_rate_in": ["RPBE"]}, "in_rev-vdW-DF2": {"bonded": "Zn to 3 Pt", "bonds_to_the_slab_Å": {"Zn1–Pt(s)": [2.5, 2.5, 2.92]}, "own_bonds_Å": {"Zn1–C2": 2.07, "C2–C5": 1.51, "Zn1–C9": 2.06, "C9–C12": 1.51}, "bader_charge_e": 0.53, "bader_charges_e": {"Zn1": 0.68, "C2": -0.19, "C5": 0.03, "C9": -0.19, "C12": 0.03}, "work_function_eV": {"clean": 5.95, "with_it": 5.06}, "d_band_centre_of_the_bonded_atoms_when_clean_eV": -2.18, "largest_move_of_a_slab_atom_Å": 0.05, "wavenumbers_cm-1": "17 34 43 57 66 77 113 121 145 200 206 220 226 399 420 599 646 829 847 889 895 971 1000 1048 1067 1184 1185 1345 1348 1403 1410 1412 1415 1420 1427 2883 2888 2922 2947 2967 2974 2982 2985 3042 3046", "structure_Å": "Zn1 0.00 0.00 2.03; C2 0.19 -1.58 3.35; H3 -0.33 -2.43 2.90; H4 -0.38 -1.19 4.21; C5 1.65 -1.82 3.62; H6 1.77 -2.62 4.38; H7 2.17 -0.93 4.00; H8 2.18 -2.17 2.71; C9 -0.23 1.57 3.35; H10 0.19 2.45 2.85; H11 0.42 1.23 4.17; C12 -1.69 1.71 3.72; H13 -2.12 0.79 4.13; H14 -1.80 2.49 4.50; H15 -2.30 2.03 2.86; Pt(s) -0.13 -1.47 0.02; Pt(s) -0.46 1.40 0.01; Pt(s) 2.12 0.25 0.04"}, "doubts": ["Some of these results are doubtful; see the notes after them."], "notes_on_the_results": {"doubts": ["In DFT 4 of its 5 starts didn't stay whole, and the lowest of those became Zn(C2H5)* + C2H5*, so this minimum may be a high and short-lived one, whose energy is no guide to how strongly the face binds it."]}, "run_times": ["a search for a fragment's poses with the learned potential PET-MAD (91 atoms): 1,826 s on 16 vCPUs (AMD EPYC).", "relaxations with a learned potential, and not DFT (91 atoms): 40 s on one shared H100.", "rev-vdW-DF2 relaxation of a slab, 6 runs (76 to 91 atoms): 85 to 4,695 s each on 16 vCPUs (AMD EPYC, Intel Xeon).", "rev-vdW-DF2 single point on a slab, with a search for lower electronic states, 3 runs (76 to 91 atoms): 122 to 1,345 s each on 16 vCPUs (Intel Xeon).", "r²SCAN+rVV10 single point on a slab, with a search for lower electronic states, 2 runs (76 to 91 atoms): 218 to 477 s each on 16 vCPUs (AMD EPYC).", "optB88-vdW single point on a slab, with a search for lower electronic states, 2 runs (76 to 91 atoms): 90 to 224 s each on 16 vCPUs (AMD EPYC, Intel Xeon).", "RPBE single point on a slab, with a search for lower electronic states, 2 runs (76 to 91 atoms): 68 to 178 s each on 16 vCPUs (AMD EPYC, Intel Xeon).", "rev-vdW-DF2 force constants of an adsorbate by finite differences in the DFT code, 3 runs (91 atoms): 801 to 1,061 s each on 16 vCPUs (AMD EPYC, Intel Xeon)."]}